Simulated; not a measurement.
{"formula": "Ni5Ge3", "space_group": "C2/c", "property": "pair of antisites", "of": {"defect": "Ge and Ni on each other's sites", "charge": 0}, "method": {"name": "r²SCAN supercell, relaxed in a fixed cell", "program": "dft", "known_error": "It wasn't checked against measurement; in seven tests a larger cell changed it by up to 0.34 eV, and may change it by more where the two atoms aren't neighbours or leave their sites."}, "notes": ["Two nearby atoms of unlike elements, from among Ge and Ni, were exchanged in a supercell of 96 atoms that repeats every 10.7 Å, and all atoms were relaxed in the fixed cell.", "An element's sites are numbered in the order in which the structure lists them."], "structure": {"cell": {"a": 10.726, "b": 6.675, "c": 6.307, "beta": 120.93}, "sites": [["Ni", "4c", 0.25, 0.25, 0], ["Ni", "8f", 0.0729, 0.2437, 0.1455], ["Ni", "8f", 0.174, 0.4136, 0.5859], ["Ge", "4e", 0, 0.6033, 0.25], ["Ge", "8f", 0.1509, 0.0663, 0.5488]], "relaxed_in": "r²SCAN", "starting_structure": "a calculated one from the Materials Project"}, "values": {"energy_to_exchange_two_nearby_atoms_eV": 2.14}, "ground_state": {"method": "r²SCAN", "program": "dft", "energy_above_hull_meV_per_atom": 0, "magnetic_order": "none"}, "notes_on_the_results": {"notes": ["The cheapest pair that stays exchanged is Ge2–Ni1 (2.45 Å), whose exchange takes 2.14 eV.", "The mean distance to the atoms that were nearest to each site goes from 2.41 to 2.50 Å with Ni on Ge2's site (6 Ni and 1 Ge, which end at 2.34 to 2.73 Å) and from 2.51 to 2.55 Å with Ge on Ni1's site (7 Ni and 3 Ge, which end at 2.34 to 2.93 Å). The distances that shorten by 0.4 Å or more, to under 3.6 Å, are 1 Ge–Ni from 3.10 to 2.50 Å and 1 Ni–Ni from 3.36 to 2.90 Å.", "A learned potential (PET-OMat) gave DFT its first guesses, and found no other low minimum by pushing the atoms around this pair, leaving aside any in which it goes back. Also relaxed: another Ge2–Ni1 (2.45 Å), at the same energy; Ge1–Ni2 (2.42 Å), 0.04 eV higher; another Ge1–Ni2 (2.42 Å), 0.04 eV higher; Ge1–Ni1 (2.51 Å), 0.04 eV higher; another Ge1–Ni1 (2.51 Å), 0.04 eV higher; Ge2–Ni2 (2.53 Å), 0.07 eV higher; another Ge2–Ni2 (2.53 Å), 0.07 eV higher; Ge2–Ni2 (2.38 Å), 0.15 eV higher; another Ge2–Ni2 (2.38 Å), 0.15 eV higher; Ge2–Ni2 (2.42 Å), 0.21 eV higher; another Ge2–Ni2 (2.42 Å), 0.21 eV higher; Ge1–Ni2 (2.71 Å), 0.23 eV higher; and 27 more. Part of that comparison is only on the relaxation's coarser k-points. Ge2–Ni3 (2.33 Å), another Ge2–Ni3 (2.33 Å), Ge1–Ni3 (2.35 Å), another Ge1–Ni3 (2.35 Å), Ge2–Ni3 (2.43 Å) and another Ge2–Ni3 (2.43 Å) don't count, since on relaxing one of the two atoms goes back to its own site.", "The remaining notes are on the crystal's structure and ground state.", "The crystal's relaxation began in space group C2 with 16 atoms in the primitive cell, and ended within 0.03 Å of the higher symmetry of space group C2/c."]}, "run_times": {"this_property": ["The learned potential PET-OMat, relaxations of a supercell with an antisite pair, 2 runs (96 atoms): 92 s (22 defect positions) and 3.2 min (24 defect positions) on 16 vCPUs.", "r²SCAN relaxation in a fixed cell, 48 runs (96 atoms, 20 k-points): from 3.6 min (4 steps) to 15 min (17 steps) on 16 vCPUs (AMD EPYC), summing to 5.4 h.", "r²SCAN single point, 102 runs: from 80 s (16 atoms, 810 k-points) to 28 min (96 atoms, 20 k-points, spin-polarised) on 16 vCPUs, summing to 18 h.", "r²SCAN single point (16 atoms, 120 k-points): 64 s on 4 vCPUs (AMD EPYC).", "Together these used 380 vCPU-hours.", "Its runs, timed or not, include those on the perfect crystal."]}}